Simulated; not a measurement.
{"formula": "SnNb2O6", "space_group": "C2/c", "property": "a calculation that gave no result", "of": "the paramagnet's gap, local moments and mass enhancement, from its d electrons' repulsion", "method": {"name": "DFT+DMFT, starting from the crystal as relaxed in r²SCAN", "program": "Quantum ESPRESSO 7.5", "settings": {"double_counting": "following", "kelvin": 600, "anion_u": true}, "in_general": "Dynamical mean-field theory solves open d shells' density–density repulsion by quantum Monte Carlo, without magnetic order, spin–orbit coupling or correlations between atoms. It starts from DFT, with a fixed U lowering anions' p levels. U is from linear response (±0.5 eV), and J 70% of the atom's. Gaps are mostly within 1 eV of measurement (Fe₂O₃'s is nearly doubled), γ within about threefold. Some Mott insulators stay metallic. Its bands are r²SCAN's, or PBEsol's if that loop fails, lets a d count run away or loses a high spin. In our tests its gaps on r²SCAN's and PBEsol's bands differed by up to about 0.8 eV, either way. On r²SCAN's its γ was lower in 9 of 10 metals, typically by 15%, and so further below measurement in 8. On r²SCAN's bands over a third of the high-spin oxides of Mn, Fe and Co didn't settle, and so got no values. On PBEsol's, the fluoride MnF₂'s gap is 2 to 4 eV too narrow. Quantum ESPRESSO gives the bands and U. TRIQS gives the orbitals and lattice sums, and w2dynamics the Monte Carlo, which TRIQS repeats. Our own scripts run the loop, fit the self-energy, and derive gaps, masses and γ."}, "notes": ["Its times may leave out other runs that it had begun."], "structure": {"cell": {"a": 17.168, "b": 4.892, "c": 5.586, "beta": 91.4}, "sites": [["Sn", "4e", 0, 0.2273, 0.25], ["Nb", "8f", 0.1699, 0.2407, 0.6749], ["O", "8f", 0.0729, 0.0804, 0.5931], ["O", "8f", 0.1435, 0.4605, 0.9267], ["O", "8f", 0.2192, 0.0607, 0.3508]], "relaxed_in": "r²SCAN", "starting_structure": "a measured one from the Crystallography Open Database"}, "notes_on_the_results": {"notes": ["In PBEsol without spin, the d shell of Nb has under 0.25 states in the nearest 1.5 eV of the filled bands or of the empty ones. That is this method's cut-off, so it finds no open shell to correlate."]}, "run_times": {"this_calculation": ["Quantum ESPRESSO, PBEsol ground state with its orbital projections (18 atoms): 40 s on 16 vCPUs (AMD EPYC)."]}}